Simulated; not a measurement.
{"formula": "SrPt2InSi", "space_group": "P4/nmm", "property": "orbital make-up of the electronic states", "method": {"name": "r²SCAN, with Löwdin's projections of the states", "program": "our DFT code", "known_error": "In our tests on 61 crystals, our DFT code and VASP agreed within 0.05 eV on a centre and 1 point on a share nine times in ten, but another choice of orbitals often changes a share by 10 to 60% of itself, and typically moves a centre by 0.1 eV, or by 0.3 for an early metal's d and 0.7 for a metal's p."}, "notes": ["Our DFT code projects the states on free atoms' orbitals, made orthogonal by Löwdin's method, and our own script averages over energy, so counts and shares are approximate.", "A shell's centre is the mean energy of the middle 80% of its filled states, over all its element's atoms, and its marks are the means around their 10% and 90% points. Its count includes its share of the bonds, so a formally empty shell has one too.", "Energies are from the Fermi level, and states are counted down to −12 eV, or −17 for In 5s, In 5p and Si 3p. A shell may have gaps between its marks, so its centre is a mean and needn't be a level. Weight in a distant band can pull a mark far out, and the centre too.", "Densities of states are of both spins, and are converged to about 5%, except beside narrow peaks and in dips. Those at the Fermi level are averaged over about 0.1 eV, so beside a steep edge they take in its tail.", "The rest of the states lies in shells that aren't named, such as most elements' outer s, or in no orbital, as between the atoms. Most metals' empty p shells aren't projected on, so their neighbours' counts and shares take in part of that weight.", "The empty d shell of Sr is projected on for the shares, and not for the counts.", "The d shell of Sr is wide enough to take in part of the neighbours' states, so its weight at the Fermi level can be too high.", "These states are calculated without spin–orbit coupling, which would split In 5p and Pt 5d."], "values": {"filled_shells": {"Pt 5d": {"electrons_per_atom": 9.1, "centre_eV": -3.71, "lower_mark_eV": -5.5, "upper_mark_eV": -2.1}, "In 5s": {"electrons_per_atom": 1.2, "centre_eV": -5.83, "lower_mark_eV": -8.6, "upper_mark_eV": -1.3}, "In 5p": {"electrons_per_atom": 2.2, "centre_eV": -3.3, "lower_mark_eV": -7.2, "upper_mark_eV": -0.4}, "Si 3p": {"electrons_per_atom": 3.0, "centre_eV": -4.17, "lower_mark_eV": -6.4, "upper_mark_eV": -0.7}}, "states_at_the_fermi_level_per_eV_per_atom": 0.5, "mean_states_per_eV_per_atom_in_ranges_from_the_fermi_level": {"−1.5 to 0 eV": 0.4, "−0.3 to 0 eV": 0.45, "0 to 0.3 eV": 0.53, "0 to 1.5 eV": 0.41}, "shares_at_the_fermi_level_percent": {"In 5p": 25, "Pt 5d": 24, "Sr 4d": 19, "Si 3p": 17, "In 5s": 2, "the rest": 13}, "states_at_the_fermi_level_per_eV_per_atom_of_its_element": {"Sr 4d": 0.47, "Pt 5d": 0.3, "In 5s": 0.051, "In 5p": 0.63, "Si 3p": 0.43}}, "structure": {"origin_choice": 2, "cell": {"a": 4.413, "c": 10.509}, "sites": [["Sr", "2c", 0.25, 0.25, 0.2365], ["Pt", "2a", 0.75, 0.25, 0], ["Pt", "2c", 0.25, 0.25, 0.6659], ["In", "2b", 0.75, 0.25, 0.5], ["Si", "2c", 0.25, 0.25, 0.8907]], "relaxed_in": "r²SCAN", "starting_structure": "a calculated one from the Open Quantum Materials Database"}, "ground_state": {"method": "r²SCAN", "program": "our DFT code", "energy_above_hull_meV_per_atom": 0, "magnetic_order": "none"}, "notes_on_the_results": {"notes": ["Within 1.5 eV of the Fermi level the density of states, per eV and atom and averaged over about 0.1 eV, is highest (0.56) at +0.10 eV. Within 1.5 eV of the Fermi level it is lowest (0.22) at −1.35 eV."]}, "run_times": {"this_property": ["Our DFT code, r²SCAN single point with density of states, 2 runs (10 atoms, 256 k-points, 1,575-point k-mesh for the density of states): 15 to 17 s each on 16 vCPUs (AMD EPYC).", "Of these, the runs added for the analysis of the shells (methods run: r²SCAN) used 4.0 vCPU-minutes.", "Of these, the runs added for the analysis of the Fermi level (methods run: r²SCAN) used 4.5 vCPU-minutes.", "A calculation may also rest on runs that weren't added for it."]}}